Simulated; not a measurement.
{"formula": "Ag2Al2Te3Se", "space_group": "C2", "property": "point defect", "of": {"defect": "Te on Se's site"}, "method": {"name": "r²SCAN+rVV10 supercell at one k-point, searched from several starting structures in PBEsol, corrected for its size, and set against HSE06's band edges", "program": "VASP 6.6.1, with our DFT code for the band edges and the permittivity, and pydefect 0.10.1 for the correction", "known_error": "This sort of defect wasn't checked systematically, but donors' levels deeper than 0.1 eV were 0.4 eV from measured ones on average, and anion vacancies' 0.6 eV; formation energies were 0.5 eV off for Schottky and Frenkel pairs, nearly all in halides, and a like calculation of neutral oxygen vacancies was 0.8 eV off."}, "notes": ["Charges from +2 to −2 were calculated, in a supercell of 48 atoms whose images lie 11.6 Å apart. There, at one mean-value k-point, away from Γ, VASP relaxed 15 defect structures with PBEsol, and then, with r²SCAN+rVV10, the best at each charge that the defect held. A relaxation stops, often at its first step in the second functional, once it is predicted to gain under 4 meV more in the first or 8 meV in the second, and that gain is counted. One that runs out of steps may have up to 50 meV left. The size correction (after Kumagai and Oba) uses a static permittivity of 9.1 to 9.4 by axis.", "An electron that might trap itself beside it wasn't sought. Only the nearest neighbours are listed, so longer bonds may be left out.", "The remaining notes are on the crystal's structure and ground state.", "r²SCAN+rVV10 puts Cu's and Ag's filled d levels too high, so such a compound's gap is typically 0.6 to 1.1 eV too narrow, and can close.", "With spin–orbit coupling a gap in r²SCAN+rVV10 is usually too narrow, so it needn't be nearer the real one than the gap without."], "values": {"host_band_gap_eV": 2.07, "stable_charges": [0], "transition_levels": [], "formation_energy_with_fermi_level_at_valence_band_top_eV": {"0": -0.05}, "formation_energy_with_fermi_level_in_mid_gap_eV": -0.05, "growth_for_these_energies": {"favours_the_defect": "most", "chemical_potentials_from_elements_at_0_K_eV": {"Te": -0.25, "Se": -0.93}, "in_equilibrium_with": ["the phases into which the crystal would decompose, in its place", "solid AgAlTe₂ from the Materials Project", "solid Ag₂Te from our own calculations", "solid Al₂Se₃ (structure by analogy)"]}}, "structure": {"cell": {"a": 13.175, "b": 6.289, "c": 6.218, "beta": 117.11}, "sites": [["Ag", "4c", 0.1188, 0, 0.8582], ["Al", "4c", 0.1205, 0.4774, 0.3822], ["Te", "2a", 0, 0.7102, 0], ["Te", "4c", 0.25, 0.7346, 0.7307], ["Se", "2b", 0, 0.27, 0.5]], "relaxed_in": "r²SCAN+rVV10", "starting_structure": "a calculated one from the Open Quantum Materials Database"}, "ground_state": {"method": "r²SCAN+rVV10", "program": "our DFT code", "energy_above_hull_meV_per_atom": 15, "magnetic_order": "none"}, "notes_on_the_results": {"notes": ["Aligned by the mean electrostatic potential, HSE06's valence-band top lies 0.33 eV below r²SCAN+rVV10's, and its conduction-band bottom 0.13 eV above r²SCAN+rVV10's, whose gap is 1.61 eV with the supercell's settings. These values leave out spin–orbit coupling, which narrows the ground state's gap by 0.13 eV. Unless it is said below, a deep level stays put while those edges move, so its depth changes by that edge's shift.", "The defect is neutral at every Fermi level, with no level in the gap.", "At a charge of 0, it has 2 Al at 2.59 Å and 2 Ag at 2.76 Å, where Se had 2 Al at 2.41 Å and 2 Ag at 2.67 Å.", "These energies put the crystal 16 meV per atom above its competing phases of other formulas, which is within the functional's error, so it is taken as level with them, which narrows the chemical potentials' range or fixes them.", "When neutral it costs about nothing, so it mixes freely with the host."]}, "run_times": {"this_property": ["Our DFT code, r²SCAN single point, 2 runs (8 atoms): 12 s (48 k-points) and 15 s (180 k-points) on 4 vCPUs (AMD EPYC).", "Our DFT code, r²SCAN single point with band energies, 3 runs (8 atoms): from 7 s (48 k-points, bands at 5 k-points) to 23 s (75 k-points, bands at 4 k-points) on 4 vCPUs, summing to 46 s.", "Our DFT code, HSE06 single point with band energies (8 atoms, 50 k-points, bands at 3 k-points): 1.7 min on 16 vCPUs (AMD EPYC).", "Our DFT code, r²SCAN DFPT Γ-point phonons, permittivity and Born charges with their ground state (8 atoms, 72 k-points, 6×6×6 k-mesh for the density and further k-points of its own for the field's response): 6 s on one H100 GPU.", "pydefect, finite-size charge corrections, 12 runs: 2 to 3 s each on 4 vCPUs (AMD EPYC), summing to 28 s.", "Its runs, timed or not, include those on the perfect crystal, and any on an element, but not those behind its hull of competing phases."]}}